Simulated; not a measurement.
{"formula": "SrGeO3", "space_group": "C2/c", "property": "dielectric response", "method": {"name": "r²SCAN perturbation theory, at 0 K", "program": "dft", "known_error": "In our tests against measurements, in r²SCAN, electronic permittivities of main-group and closed-shell compounds were typically 4% too high (65 crystals), and static ones under 20 were 4% off (85, mostly measured at room temperature)."}, "notes": ["The indices and the reflectance, at normal incidence, hold well below the gap and above the vibrations, and the polarisability is by Clausius and Mossotti's relation. A single permittivity is a mean over directions, and the single index and the reflectance follow from the mean electronic permittivity. The principal indices are listed lowest first, and the birefringence is their spread.", "Tensors have x along a and y in the plane of a and b, and a Born tensor is that of the atom at its site's listed position, with a row for each direction of the field. An element's sites are numbered in the structure's order.", "The listed frequencies are harmonic, at Γ and transverse, with each degenerate set given once. Stability away from Γ wasn't calculated.", "The remaining notes are on the crystal's structure and ground state.", "The gap in r²SCAN is typically 20 to 30% too narrow, by our tests."], "values": {"static_permittivity": 7.98, "electronic_permittivity": 2.88, "ionic_permittivity": 5.1, "refractive_index": 1.7, "principal_refractive_indices": [1.673, 1.673, 1.744], "birefringence": 0.071, "reflectance_below_the_gap": 0.067, "electronic_polarisability_Å3_per_formula_unit": 7.35, "static_permittivity_tensor": [[8.19, 0, 0], [0, 8.3, 0], [0, 0, 7.45]], "electronic_permittivity_tensor": [[2.8, 0, 0.01], [0, 2.8, 0], [0.01, 0, 3.04]], "born_charges_e": [{"site": "Sr1", "mean": 2.46, "tensor": [[2.63, -0.3, 0.12], [-0.31, 2.25, -0.06], [-0.06, 0.05, 2.51]]}, {"site": "Sr2", "mean": 2.46, "tensor": [[2.34, -0.15, -0.03], [-0.15, 2.52, -0.03], [0.05, 0.02, 2.53]]}, {"site": "Ge1", "mean": 2.95, "tensor": [[2.74, 0, 0], [0, 3.0, 0], [0, 0, 3.11]]}, {"site": "Ge2", "mean": 2.95, "tensor": [[2.93, -0.11, -0.02], [-0.1, 2.8, 0], [-0.02, 0, 3.12]]}, {"site": "O1", "mean": -1.83, "tensor": [[-2.71, 0, 0.03], [0, -1.27, 0], [0.02, 0, -1.52]]}, {"site": "O2", "mean": -1.79, "tensor": [[-1.42, 0.02, -0.02], [-0.01, -1.91, 0.56], [-0.02, 0.35, -2.03]]}, {"site": "O3", "mean": -1.84, "tensor": [[-1.63, -0.63, 0.01], [-0.63, -2.36, 0.01], [0.01, 0.01, -1.52]]}, {"site": "O4", "mean": -1.79, "tensor": [[-1.75, 0.2, 0.48], [0.2, -1.52, -0.28], [0.3, -0.18, -2.1]]}, {"site": "O5", "mean": -1.79, "tensor": [[-1.79, 0.24, -0.5], [0.2, -1.53, 0.29], [-0.31, 0.18, -2.04]]}], "infrared_active_frequencies_cm-1": [80, 86, 100, 101, 111, 114, 114, 126, 126, 138, 141, 148, 157, 159, 166, 183, 183, 194, 196, 199, 253, 261, 266, 271, 277, 277, 302, 309, 319, 344, 370, 387, 397, 465, 491, 494, 731, 740, 756, 811, 815, 825, 834, 843, 846], "permittivity_that_each_adds": [0.0, 0.01, 0.0, 0.34, 0.07, 0.1, 0.29, 0.18, 0.03, 0.03, 0.05, 0.07, 0.25, 0.31, 0.21, 0.0, 0.77, 0.15, 0.0, 0.01, 0.01, 0.02, 0.31, 0.46, 0.01, 0.02, 0.35, 0.03, 0.21, 0.01, 0.01, 0.0, 0.17, 0.0, 0.08, 0.08, 0.13, 0.13, 0.0, 0.0, 0.17, 0.0, 0.02, 0.01, 0.01], "other_optical_frequencies_cm-1": [93, 101, 102, 111, 116, 123, 124, 145, 146, 150, 153, 156, 160, 160, 197, 199, 207, 256, 263, 275, 284, 293, 294, 309, 312, 321, 345, 371, 387, 430, 467, 491, 495, 735, 738, 756, 807, 833, 833, 842, 845, 895], "highest_polar_longitudinal_frequency_cm-1": 893}, "measured": ["Measured on SrGeO3 (perovskite, Pm-3m): static permittivity 100 (approximate, powdered compact, capacitance at 100 kHz, decompressed high-pressure phase, far-IR reflectivity and capacitance).", "Measured on SrGeO3 (perovskite, Pm-3m): static permittivity 100 (approximate, powder compact, capacitance at 100 kHz, decompressed high-pressure phase, far-IR reflectivity and capacitance)."], "structure": {"cell": {"a": 12.562, "b": 7.273, "c": 11.265, "beta": 111.34}, "sites": [["Sr", "4c", 0.25, 0.25, 0], ["Sr", "8f", 0.0858, 0.2437, 0.4993], ["Ge", "4e", 0, 0.8433, 0.25], ["Ge", "8f", 0.1295, 0.4525, 0.2463], ["O", "4e", 0, 0.3504, 0.25], ["O", "8f", 0.0506, 0.0612, 0.899], ["O", "8f", 0.1161, 0.3011, 0.7486], ["O", "8f", 0.1251, 0.4066, 0.0951], ["O", "8f", 0.2276, 0.4038, 0.3944]], "relaxed_in": "r²SCAN", "starting_structure": "a measured one from the Crystallography Open Database"}, "ground_state": {"method": "r²SCAN", "program": "dft", "energy_above_hull_meV_per_atom": 0, "magnetic_order": "none"}, "notes_on_the_results": {"notes": ["Of the 5.10 that the ions add to the mean permittivity, 0.77 comes from the vibration at 183 cm⁻¹ (kinetic energy 46% Sr, 37% O and 17% Ge) and 0.46 from that at 271 cm⁻¹ (85% O and 15% Ge). The lowest vibration that adds 0.1 or more is at 101 cm⁻¹ (69% Sr, 21% O and 10% Ge), and adds 0.34. The polar vibrations' mean frequency, weighted by what each adds and taken over inverse squares, is 174 cm⁻¹.", "The lowest optical vibration's kinetic energy is 74% Sr and 16% O, and the highest one's 76% O and 24% Ge.", "The structure's symmetry forbids piezoelectricity."]}, "run_times": {"this_property": ["r²SCAN DFPT Γ-point phonons, permittivity and Born charges with their ground state (30 atoms, 24 k-points, 96-point k-mesh for the field's response in a reduced basis): 13 min on 16 vCPUs (AMD EPYC)."]}}